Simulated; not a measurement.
{"material": "amorphous Zn₀.₆Ti₀.₄O₁.₄ on Si", "family": "amorphous insulators on silicon, germanium and other cubic channels", "design": {"channel": "Si", "host": "Zn", "guest": "Ti", "share": 0.4, "nitrogen": 0}, "what": "one cell of amorphous Zn₀.₆Ti₀.₄O₁.₄", "formula": "Ti20Zn30O70", "method": "Quenched from the melt with the learned potential PET-MAD, which also gave the vibrations, and relaxed with its cell in r²SCAN (our DFT code). The gap with vibrations is from one snapshot, so its difference from the gap at rest is noisy. A gap is at Γ. It passes over one filled level for every 20 anions, and up to as many empty ones that are spread over fewer than ten atoms. The optical permittivity is from r²SCAN in VASP.", "check_against_measurements": {"summary": "This method failed its check, against internal photoemission from one group on 12 channels and photoemission from seven groups on silicon. Between channels, a change in the insulator's conduction edge over the channel's valence edge was 0.68 eV off (root mean square), where 0.5 was allowed and predicting no change gives 0.70. A change of insulator was 0.69 eV off for electrons, against 0.64, and 0.87 for holes, against 0.92. Without silica, both were about twice as far off as predicting no change. Against internal photoemission, the conduction edges of insulators other than silica lay 0.5 eV too low on silicon, on average, and 0.5 eV too high on germanium. Barriers for holes were 0.7 eV too high on average, and Al₂O₃'s and HfO₂'s on silicon 0.9 to 2.3 eV too high. Nine of the alloy channels weren't compared, SiGe among them. The channel's gap, which the barrier for electrons subtracts, is unchecked, as are the density, the permittivity and the bonds.", "properties": {}}, "caveats": ["By our own rule, a cell is partly crystallised if its cations' strongest Bragg peak is over half a perfect crystal's. Glassy ones have 0.15 to 0.4 of it, and some lie between.", "The hybrid's gaps of these glasses can miss those of real films by about 2 eV either way. Silica's is 9.9 eV against a measured 8.9 (Afanas'ev and Stesmans, 2000)."], "quench_ps": 14.7, "partly_crystallised": false, "density_g_cm3": 4.033, "optical_permittivity_zz": 3.788, "gap_ev": {"r2scan": 3.087, "hse06": 4.345, "dielectric_dependent_pbe0": 5.227, "dielectric_dependent_pbe0_with_vibrations": 5.064}, "cations": {"Ti": {"anions_around": 4.95, "median_bond_angstrom": 1.879}, "Zn": {"anions_around": 3.8, "median_bond_angstrom": 1.961}}, "largest_force_left_ev_angstrom": 0.043, "structure_from_learned_potential": {"lattice_angstrom": [[11.879, 0.0, 0.0], [0.0, 11.879, 0.0], [0.0, 0.0, 11.879]], "sites_fractional": [["Ti", 0.1221, 0.3569, 0.0458], ["O", 0.226, 0.8551, 0.9511], ["Ti", 0.2612, 0.4493, 0.4732], ["O", 0.1004, 0.205, 0.7592], ["O", 0.6321, 0.5986, 0.0984], ["O", 0.1937, 0.3668, 0.9024], ["O", 0.5048, 0.915, 0.8596], ["Zn", 0.7528, 0.959, 0.6156], ["O", 0.735, 0.259, 0.6061], ["Ti", 0.3237, 0.9631, 0.5345], ["O", 0.006, 0.5925, 0.2935], ["Zn", 0.1758, 0.8276, 0.1033], ["O", 0.5624, 0.0755, 0.3194], ["O", 0.9842, 0.9121, 0.9134], ["Zn", 0.502, 0.6653, 0.8817], ["O", 0.7746, 0.5445, 0.7004], ["O", 0.6892, 0.3109, 0.8326], ["O", 0.9875, 0.3491, 0.9443], ["O", 0.4361, 0.6972, 0.0258], ["O", 0.3854, 0.3828, 0.797], ["O", 0.3933, 0.4808, 0.1257], ["O", 0.5409, 0.6805, 0.7236], ["O", 0.7989, 0.2542, 0.338], ["O", 0.1055, 0.9643, 0.7139], ["O", 0.4644, 0.9025, 0.5371], ["Ti", 0.0609, 0.3402, 0.8016], ["Zn", 0.2388, 0.1042, 0.0428], ["O", 0.2194, 0.2525, 0.1027], ["Ti", 0.0832, 0.8561, 0.6147], ["Ti", 0.6379, 0.2134, 0.9827], ["Zn", 0.5889, 0.9845, 0.204], ["Zn", 0.043, 0.9809, 0.2046], ["Zn", 0.8779, 0.9957, 0.8398], ["O", 0.4147, 0.6667, 0.5], ["Zn", 0.7275, 0.4277, 0.5874], ["O", 0.1975, 0.0069, 0.1622], ["Zn", 0.2053, 0.0886, 0.755], ["Zn", 0.1088, 0.8426, 0.8428], ["O", 0.573, 0.447, 0.6619], ["O", 0.1069, 0.2096, 0.326], ["O", 0.5731, 0.5158, 0.8927], ["Ti", 0.6205, 0.9657, 0.9641], ["Ti", 0.4747, 0.5756, 0.608], ["O", 0.2464, 0.4549, 0.3224], ["Zn", 0.3557, 0.9268, 0.9098], ["O", 0.0778, 0.7356, 0.71], ["O", 0.9303, 0.0528, 0.2766], ["O", 0.3355, 0.0363, 0.6713], ["Zn", 0.4976, 0.3164, 0.5752], ["O", 0.8178, 0.4865, 0.9628], ["Ti", 0.7, 0.6773, 0.712], ["O", 0.9883, 0.158, 0.5243], ["O", 0.6037, 0.5028, 0.3119], ["O", 0.8058, 0.439, 0.1916], ["Ti", 0.5492, 0.3928, 0.8183], ["Ti", 0.2685, 0.4843, 0.8079], ["Zn", 0.8112, 0.4241, 0.8103], ["Zn", 0.1554, 0.5687, 0.2462], ["Zn", 0.2409, 0.1208, 0.288], ["Ti", 0.721, 0.3794, 0.2988], ["O", 0.6429, 0.1042, 0.8712], ["O", 0.5094, 0.2899, 0.9537], ["Zn", 0.8979, 0.8405, 0.023], ["Zn", 0.9436, 0.2111, 0.2601], ["Ti", 0.742, 0.6171, 0.9966], ["O", 0.0148, 0.8295, 0.1529], ["O", 0.1802, 0.5705, 0.5193], ["O", 0.241, 0.691, 0.166], ["O", 0.205, 0.3162, 0.5259], ["O", 0.3426, 0.5837, 0.6988], ["O", 0.9924, 0.3187, 0.1476], ["O", 0.9729, 0.8794, 0.5099], ["O", 0.2254, 0.8376, 0.5505], ["O", 0.1668, 0.4882, 0.0996], ["O", 0.407, 0.4435, 0.524], ["O", 0.769, 0.7975, 0.6398], ["O", 0.3068, 0.0948, 0.8985], ["O", 0.37, 0.2283, 0.2771], ["Zn", 0.5489, 0.4697, 0.1558], ["Zn", 0.0619, 0.5828, 0.6401], ["O", 0.5839, 0.877, 0.0938], ["Zn", 0.508, 0.7873, 0.4433], ["Zn", 0.9029, 0.2052, 0.6523], ["Zn", 0.3937, 0.2223, 0.8476], ["O", 0.8232, 0.0824, 0.7255], ["O", 0.5986, 0.312, 0.2033], ["Zn", 0.3082, 0.3608, 0.2018], ["Zn", 0.9252, 0.0254, 0.4362], ["O", 0.5745, 0.2719, 0.4373], ["O", 0.7643, 0.931, 0.9521], ["O", 0.5795, 0.7368, 0.312], ["O", 0.7701, 0.021, 0.4721], ["O", 0.8139, 0.6857, 0.3621], ["O", 0.9443, 0.6145, 0.5375], ["O", 0.1291, 0.4712, 0.732], ["O", 0.6165, 0.0415, 0.6545], ["O", 0.5137, 0.2292, 0.7152], ["Ti", 0.5188, 0.2181, 0.3037], ["Ti", 0.668, 0.6221, 0.3828], ["O", 0.7784, 0.252, 0.0428], ["O", 0.2724, 0.5872, 0.9169], ["Zn", 0.5473, 0.7297, 0.1488], ["O", 0.5956, 0.0906, 0.0689], ["Ti", 0.0755, 0.2665, 0.4596], ["O", 0.9255, 0.3521, 0.722], ["Ti", 0.3176, 0.6017, 0.0641], ["Ti", 0.8707, 0.3662, 0.0621], ["Zn", 0.9195, 0.7105, 0.2242], ["Ti", 0.6619, 0.1709, 0.7207], ["O", 0.8381, 0.7031, 0.0795], ["O", 0.7137, 0.7008, 0.8674], ["O", 0.7737, 0.4728, 0.432], ["O", 0.6287, 0.634, 0.5303], ["O", 0.2801, 0.0364, 0.418], ["Ti", 0.9266, 0.5308, 0.4128], ["Zn", 0.8626, 0.7578, 0.5074], ["O", 0.9967, 0.3988, 0.438], ["Zn", 0.4863, 0.966, 0.7013], ["Zn", 0.2741, 0.687, 0.5798], ["Zn", 0.7143, 0.1677, 0.4564]]}, "structure_after_r2scan": {"lattice_angstrom": [[12.202, -0.039, 0.044], [-0.039, 11.633, 0.134], [0.044, 0.134, 11.716]], "sites_fractional": [["Ti", 0.1174, 0.3599, 0.0511], ["O", 0.227, 0.8535, 0.9514], ["Ti", 0.2554, 0.4422, 0.4769], ["O", 0.1071, 0.2026, 0.7709], ["O", 0.6312, 0.5975, 0.0914], ["O", 0.1913, 0.3691, 0.9068], ["O", 0.509, 0.8995, 0.8683], ["Zn", 0.7523, 0.9597, 0.62], ["O", 0.7304, 0.26, 0.6011], ["Ti", 0.3274, 0.9632, 0.5421], ["O", 0.0064, 0.5909, 0.2952], ["Zn", 0.1766, 0.8298, 0.1084], ["O", 0.5717, 0.0727, 0.322], ["O", 0.9902, 0.9222, 0.9124], ["Zn", 0.5162, 0.6881, 0.8841], ["O", 0.765, 0.5433, 0.6959], ["O", 0.6831, 0.3154, 0.8295], ["O", 0.9899, 0.3608, 0.9455], ["O", 0.4356, 0.7058, 0.0295], ["O", 0.3819, 0.3787, 0.7977], ["O", 0.3923, 0.4826, 0.1279], ["O", 0.5365, 0.6907, 0.7141], ["O", 0.7923, 0.254, 0.3338], ["O", 0.1119, 0.9675, 0.7081], ["O", 0.4637, 0.9006, 0.5388], ["Ti", 0.063, 0.3406, 0.8018], ["Zn", 0.2389, 0.105, 0.0461], ["O", 0.2116, 0.2514, 0.1103], ["Ti", 0.0865, 0.857, 0.6114], ["Ti", 0.6407, 0.2155, 0.9842], ["Zn", 0.6085, 0.9768, 0.2116], ["Zn", 0.0448, 0.9859, 0.2088], ["Zn", 0.8833, 0.0021, 0.8377], ["O", 0.4176, 0.6641, 0.4898], ["Zn", 0.7154, 0.4299, 0.5825], ["O", 0.1971, 0.0027, 0.169], ["Zn", 0.2122, 0.0876, 0.7603], ["Zn", 0.111, 0.8472, 0.844], ["O", 0.5645, 0.4504, 0.6561], ["O", 0.1031, 0.1975, 0.3278], ["O", 0.5513, 0.5218, 0.8861], ["Ti", 0.6301, 0.9617, 0.9652], ["Ti", 0.4673, 0.5777, 0.61], ["O", 0.2415, 0.444, 0.324], ["Zn", 0.3605, 0.9184, 0.9128], ["O", 0.0745, 0.737, 0.7122], ["O", 0.9246, 0.049, 0.2727], ["O", 0.3411, 0.0228, 0.6863], ["Zn", 0.4897, 0.3143, 0.5724], ["O", 0.816, 0.4922, 0.9547], ["Ti", 0.6919, 0.6773, 0.7038], ["O", 0.9822, 0.1512, 0.5282], ["O", 0.6075, 0.5066, 0.3085], ["O", 0.8067, 0.4475, 0.1862], ["Ti", 0.5422, 0.3941, 0.8185], ["Ti", 0.2687, 0.4827, 0.8115], ["Zn", 0.8101, 0.422, 0.805], ["Zn", 0.154, 0.5669, 0.2512], ["Zn", 0.242, 0.1211, 0.2913], ["Ti", 0.7204, 0.3837, 0.2925], ["O", 0.6398, 0.1039, 0.8722], ["O", 0.5107, 0.2863, 0.9554], ["Zn", 0.904, 0.8486, 0.0251], ["Zn", 0.9366, 0.2111, 0.2622], ["Ti", 0.7448, 0.624, 0.997], ["O", 0.0175, 0.8318, 0.1535], ["O", 0.1777, 0.5709, 0.5122], ["O", 0.2425, 0.6916, 0.172], ["O", 0.1962, 0.3076, 0.5332], ["O", 0.3388, 0.5876, 0.6943], ["O", 0.9873, 0.3217, 0.1506], ["O", 0.9761, 0.8773, 0.5078], ["O", 0.2256, 0.8386, 0.5448], ["O", 0.1654, 0.4917, 0.1014], ["O", 0.397, 0.4392, 0.525], ["O", 0.7722, 0.7961, 0.6397], ["O", 0.3122, 0.0894, 0.9059], ["O", 0.3761, 0.2207, 0.2677], ["Zn", 0.5447, 0.4699, 0.1532], ["Zn", 0.0659, 0.5848, 0.6378], ["O", 0.602, 0.8717, 0.0976], ["Zn", 0.5178, 0.787, 0.4471], ["Zn", 0.8909, 0.2126, 0.6444], ["Zn", 0.3988, 0.2156, 0.8487], ["O", 0.8167, 0.0856, 0.7258], ["O", 0.6013, 0.3131, 0.1974], ["Zn", 0.3079, 0.3577, 0.2004], ["Zn", 0.9191, 0.022, 0.4358], ["O", 0.5677, 0.2704, 0.4348], ["O", 0.7711, 0.9329, 0.95], ["O", 0.5872, 0.7446, 0.3101], ["O", 0.7671, 0.0166, 0.47], ["O", 0.8172, 0.6913, 0.3609], ["O", 0.944, 0.6069, 0.5399], ["O", 0.1347, 0.4701, 0.7289], ["O", 0.6153, 0.0359, 0.6577], ["O", 0.5126, 0.227, 0.7148], ["Ti", 0.5206, 0.215, 0.2993], ["Ti", 0.6743, 0.6274, 0.3794], ["O", 0.7816, 0.256, 0.0365], ["O", 0.2751, 0.5901, 0.9177], ["Zn", 0.546, 0.7261, 0.1503], ["O", 0.6084, 0.0869, 0.073], ["Ti", 0.073, 0.2576, 0.4614], ["O", 0.928, 0.3495, 0.7254], ["Ti", 0.3192, 0.6075, 0.0657], ["Ti", 0.8717, 0.3722, 0.0585], ["Zn", 0.9215, 0.7125, 0.225], ["Ti", 0.6571, 0.1703, 0.7201], ["O", 0.8395, 0.708, 0.0797], ["O", 0.6995, 0.7025, 0.866], ["O", 0.7727, 0.4747, 0.4277], ["O", 0.6316, 0.6425, 0.5268], ["O", 0.2877, 0.0541, 0.4327], ["Ti", 0.9255, 0.5255, 0.4134], ["Zn", 0.8669, 0.7549, 0.5098], ["O", 0.9913, 0.3891, 0.4366], ["Zn", 0.4918, 0.9493, 0.7044], ["Zn", 0.2773, 0.6857, 0.562], ["Zn", 0.7057, 0.1629, 0.4508]]}, "run_times": ["r²SCAN and HSE06 on the channel's crystal in our DFT code (8 atoms): 26 s on 16 vCPUs (Intel Xeon).", "melt, quench and vibrations of the glass with PET-MAD, 6 runs (120 atoms): 2,623 to 2,769 s each on 4 vCPUs (AMD EPYC).", "r²SCAN relaxation of the glass in our DFT code, 6 runs (120 atoms): 228 to 1,535 s each on 16 vCPUs (AMD EPYC, Intel Xeon).", "levels of the glass in our DFT code, once with HSE06 and twice with dielectric-dependent PBE0, 6 runs (120 atoms): 412 to 1,030 s each on 16 vCPUs (AMD EPYC, Intel Xeon).", "melt and quench of the insulator on the channel with PET-MAD, 10 runs (236 atoms): 575 to 1,699 s each on 16 vCPUs (AMD EPYC, Intel Xeon).", "r²SCAN relaxation of the stack in our DFT code, 10 runs (236 atoms): 108 to 435 s each on 16 vCPUs (AMD EPYC, Intel Xeon)."]}